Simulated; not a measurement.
{"formula": "GaPSe4", "space_group": "I-4", "property": "spin–orbit splittings at the band edges", "method": {"name": "r²SCAN with spin–orbit coupling", "program": "dft", "known_error": "In our tests on 11 semiconductors with no atom heavier than tellurium, r²SCAN's split-off energies were typically 5% under the measured ones (in Carrier and Wei, arXiv:cond-mat/0403409), while its gaps are usually too narrow, and its spin splittings have had only one test against measurement (Sakano et al., arXiv:1205.3005)."}, "notes": ["The bands, and so the gap, were made self-consistent with spin–orbit coupling, with no atom moved.", "Coordinates of k are in the reciprocal axes of the conventional cell.", "The remaining notes are on the crystal's structure and ground state.", "The gap in r²SCAN+rVV10 is typically 20 to 30% too narrow, by our tests."], "values": {"r²SCAN_gap_without_the_coupling_eV": 1.67, "r²SCAN_gap_with_the_coupling_eV": 1.67, "valence_top_at": "near k = (0.48, 0.5, 0)", "conduction_bottom_at": "zone-boundary point k = (0, 0, 1)", "valence_spin_splitting_meV": 8, "valence_spin_splitting_coefficient_α_eV_Å": 0.18, "conduction_spin_splitting_meV": 0, "conduction_spin_splitting_coefficient_α_eV_Å": "under 0.05"}, "structure": {"cell": {"a": 5.757, "c": 9.322}, "sites": [["Ga", "2a", 0, 0, 0], ["P", "2c", 0, 0.5, 0.25], ["Se", "8g", 0.2216, 0.2583, 0.3746]], "relaxed_in": "r²SCAN+rVV10", "starting_structure": "a calculated one from the Open Quantum Materials Database"}, "ground_state": {"method": "r²SCAN+rVV10", "program": "dft", "energy_above_hull_meV_per_atom": 0, "magnetic_order": "none"}, "notes_on_the_results": {"notes": ["Without the coupling, neither edge is a threefold level that lies clear of the other bands, so no split-off energy is given.", "Spins at the valence edge: the band's two branches lie 7.9 meV apart. The edge lies 0.023 Å⁻¹ from the zone-boundary point k = (0.5, 0.5, 0), where time reversal makes them meet, and 1.7 meV higher than the band there. Near that point they part by 2αk, with a linear coefficient α of 0.18 eV Å along [1 0 0], 0.13 along [0 0 1], and 0.06 at right angles to both. The spins point towards the point or away from it, in a radial pattern, one way where k lies roughly along [1 3 0] and the other way where it lies across that. Their component along any one axis makes up at most 61% of their squared length, with each direction of k weighted by its splitting squared. The points that are equivalent to it, or nearly, have other axes, and over them all the share is 34%. Rashba's pattern makes up 3% of the spins' squared length, with the same weights.", "Spins at the conduction edge: the band's two branches lie within 1 meV of each other. Near the zone-boundary point k = (0, 0, 1) they have no splitting that is linear in k, or one with a coefficient under 0.05 eV Å. The fit gives about 0.033, which is too small to be resolved here."]}, "run_times": {"this_property": ["r²SCAN single point, 2 runs (6 atoms): 7 s (4×4×4 k-mesh) and 11 s (245 k-points) on 4 vCPUs (AMD EPYC).", "r²SCAN single point with band energies, 2 runs (6 atoms, 4×4×4 k-mesh): 8 s (bands at 21 k-points) and 13 s (bands at 64 k-points) on 4 vCPUs (AMD EPYC).", "r²SCAN+SOC single point with band energies (6 atoms, 4×4×4 k-mesh, with a search for the band edges over many further k-points): 15 s on 16 vCPUs (AMD EPYC).", "Together these used 6.6 vCPU-minutes."]}}